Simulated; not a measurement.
{"formula": "SiBiP", "space_group": "P3m1", "property": "electric field gradients and quadrupole couplings", "method": {"name": "r²SCAN+rVV10", "program": "dft", "known_error": "In our tests on 74 crystals, 83 quadrupole couplings of various elements lay typically 10% from the measured ones, and within 25% four times in five, though small ones can be far off."}, "notes": ["The gradients are for atoms at rest. Vzz is the tensor's principal value of largest size. A coupling is the size of eQVzz/h, for the isotope's tabulated quadrupole moment Q (Stone, IAEA, INDC(NDS)-0833, 2021, and for Bi arXiv:2503.19488). The gradients are calculated with harder PAW data than usual, which can change the gradients at elements other than Bi by about a tenth.", "Spin–orbit coupling is left out, which can move the gradients at and beside Bi. In our tests it moved some heavy elements' by next to nothing, and Bi's in Bi₂Se₃ by over half."], "caution": "Some of these results are doubtful; see the notes after them.", "structure": {"cell": {"a": 3.464, "c": 7.146}, "sites": [["Si", "1a", 0, 0, 0], ["Bi", "1a", 0, 0, 0.38], ["P", "1b", "1/3", "2/3", 0.855]], "relaxed_in": "r²SCAN+rVV10", "starting_structure": "a calculated one from the Alexandria database"}, "values": {"sites": {"Si": {"Vzz_1e21_V_per_m2": -0.48, "asymmetry": 0.02}, "Bi": {"Vzz_1e21_V_per_m2": -33.5, "asymmetry": 0.0, "Vzz_axis": "along c (towards a neighbouring Si)", "isotope": "209Bi", "quadrupole_coupling_size_MHz": 342, "highest_NQR_line_MHz": 57.0}, "P": {"Vzz_1e21_V_per_m2": -4.11, "asymmetry": 0.01}}}, "ground_state": {"method": "r²SCAN+rVV10", "program": "dft", "energy_above_hull_meV_per_atom": 46, "magnetic_order": "none"}, "notes_on_the_results": {"notes": ["By Löwdin's projections, Bi's p orbital along the axis of Vzz holds 1.05 electrons, and the two across it 0.98 each on average. These counts move charge from anions to cations, so they compare only between sites with like neighbours, and to about 0.03 electron. In our tests an imbalance of under 0.2 electron followed the gradient poorly.", "At Si and P, a coarser mesh of k-points may change the gradient by up to a quarter, or by 0.04 × 10²¹ V/m² where it is small.", "The remaining notes are on the crystal's structure and ground state.", "The crystal's relaxation began in space group P1 with 3 atoms in the primitive cell, and ended within 0.03 Å of the higher symmetry of space group P3m1."]}, "run_times": {"this_property": ["r²SCAN+rVV10 single point with electric field gradients, 2 runs (3 atoms, 800 eV cutoff): 72 s (5,760 k-points) and 2.8 min (14,336 k-points) on 16 vCPUs (AMD EPYC).", "r²SCAN+rVV10 single point (3 atoms, 3,040 k-points): 27 s on 16 vCPUs (AMD EPYC).", "Together these used 71 vCPU-minutes."]}}